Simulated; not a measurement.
{"formula": "C2H10MgN8O4", "space_group": "P2_1/c", "property": "band gap", "method": {"name": "HSE06, without phonons or spin–orbit coupling, but for the values that name the coupling", "program": "dft", "known_error": "In our tests on crystals of molecules or rare-gas atoms, HSE06's gap was 2 to 4.6 eV narrower than our G₀W₀'s and 3.8 narrower than one measured band gap, though 0.3 above one edge of absorption."}, "notes": ["HSE06's band edges were sought on its k-mesh, at points where the ground state's bands lie at or near their edges, and where its own levels pointed to a narrower gap. So a place that symmetry doesn't fix is usually taken from those bands, and is only rough.", "Coordinates of k are in the reciprocal axes of the conventional cell."], "values": {"band_gap_eV": 6.7, "gap_type": "indirect, but nearly direct", "valence_top_at": "zone-boundary point k = (0.5, 0, 0)", "conduction_bottom_at": "Γ", "least_direct_gap_eV": 6.71, "least_direct_gap_at": "near k = (0.29, 0, 0)", "band_gap_with_spin_orbit_eV": 6.7}, "structure": {"cell": {"a": 5.677, "b": 11.589, "c": 6.739, "beta": 96.77}, "sites": [["Mg", "2a", 0, 0, 0], ["C", "4e", 0.0774, 0.2214, 0.4842], ["O", "4e", 0.2259, 0.5447, 0.7494], ["O", "4e", 0.2303, 0.5486, 0.3023], ["N", "4e", 0.1632, 0.1728, 0.0186], ["N", "4e", 0.2452, 0.1421, 0.5297], ["N", "4e", 0.392, 0.1879, 0.0882], ["N", "4e", 0.4405, 0.2025, 0.5947], ["H", "4e", 0.1028, 0.7015, 0.0746], ["H", "4e", 0.2401, 0.013, 0.3565], ["H", "4e", 0.2519, 0.0117, 0.705], ["H", "4e", 0.3299, 0.6098, 0.796], ["H", "4e", 0.3841, 0.5881, 0.3403]], "relaxed_in": "r²SCAN+rVV10", "starting_structure": "a measured one from the Crystallography Open Database"}, "ground_state": {"method": "r²SCAN+rVV10", "program": "dft", "energy_above_hull_meV_per_atom": 183, "band_gap_eV": 5.61, "magnetic_order": "none"}, "notes_on_the_results": {"notes": ["Spin–orbit coupling doesn't change the gap in r²SCAN on this structure, and so is taken not to change HSE06's."]}, "run_times": {"this_property": ["HSE06 single point with band energies (50 atoms, 12 k-points, bands at 8 k-points): 40 s on 16 vCPUs (Intel Xeon).", "r²SCAN single point, 2 runs (50 atoms): 10 s (24 k-points) and 19 s (84 k-points) on 16 vCPUs (Intel Xeon).", "r²SCAN single point with band energies, 2 runs (50 atoms, 24 k-points): 18 s (bands at 30 k-points) and 95 s (bands at 81 k-points) on 16 vCPUs (Intel Xeon).", "r²SCAN+SOC single point with band energies (50 atoms, 24 k-points, with a search for the band edges over many further k-points): 34 s on 16 vCPUs (Intel Xeon).", "Together these used 58 vCPU-minutes.", "Of these, the runs added for a study of the band edges with spin–orbit coupling (methods run: r²SCAN, r²SCAN+SOC) used 47 vCPU-minutes.", "A calculation may also rest on runs that weren't added for it."]}}